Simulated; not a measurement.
{"formula": "Tl5PS4Cl2", "space_group": "Amm2", "property": "band gap", "method": {"name": "HSE06, without phonons or spin–orbit coupling, but for the values that name the coupling", "program": "dft", "known_error": "In our tests on 150 semiconductors to which it gave 1 to 4 eV, HSE06 missed the measured gap by 0.3 eV on average, and was up to about 1 eV too narrow in ionic ones."}, "notes": ["The change that spin–orbit coupling makes to the gap is from HSE06 made self-consistent with it.", "In our tests on five halides of Tl or Pb, HSE06's gap with the coupling was 0.4 to 1.0 eV narrower than the measured one.", "Coordinates of k are in the reciprocal axes of the conventional cell."], "caution": "The crystal's structure or ground state is in some doubt; see the notes after the results.", "values": {"band_gap_eV": 1.98, "gap_type": "indirect", "valence_top_at": "zone-boundary point k = (0, 1, 0)", "conduction_bottom_at": "zone-boundary point k = (0.5, 1, 0)", "least_direct_gap_eV": 2.15, "least_direct_gap_at": "zone-boundary point k = (0.5, 1, 0)", "band_gap_with_spin_orbit_eV": 1.86, "least_direct_gap_with_spin_orbit_eV": 2.05}, "structure": {"cell": {"a": 9.328, "b": 9.529, "c": 7.676}, "sites": [["Tl", "2a", 0, 0, 0], ["Tl", "8f", 0.2597, 0.1831, 0.4262], ["P", "2b", 0.5, 0, -0.0203], ["S", "4c", 0.3183, 0, 0.8293], ["S", "4e", 0.5, 0.1771, 0.1324], ["Cl", "4d", 0, 0.2947, 0.1943]], "relaxed_in": "r²SCAN+rVV10", "starting_structure": "a calculated one from the Alexandria database"}, "ground_state": {"method": "r²SCAN+rVV10", "program": "dft", "energy_above_hull_meV_per_atom": 44, "band_gap_eV": 1.57, "band_gap_with_spin_orbit_eV": 1.46, "magnetic_order": "none"}, "notes_on_the_results": {"notes": ["The remaining notes are on the crystal's structure and ground state.", "The crystal's relaxation moved far from the starting structure."]}, "run_times": {"this_property": ["HSE06 single point with band energies, 2 runs (12 atoms, bands at 1 k-point): 15 s (16 k-points) and 22 s (32 k-points) on 16 vCPUs (Intel Xeon).", "HSE06+SOC single point with band energies (12 atoms, 16 k-points, bands at 1 k-point): 73 s on 16 vCPUs (Intel Xeon).", "Together these used 29 vCPU-minutes."]}}